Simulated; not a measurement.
{"formula": "Sr3Fe2IrO9", "space_group": "P-3m1", "property": "magnetic ordering temperature, exchange couplings and magnons", "method": {"name": "r²SCAN linear response, with a classical Monte Carlo", "program": "The DFT code and UppASD 6.0.2"}, "notes": ["These values belong to the calculated collinear order, which may well not be the real one, and another order would have others.", "The spins are turned slightly, with all the electrons free to relax, and the energy is mapped on E = −Σ J e·e over pairs of unit vectors, so a positive J favours parallel spins.", "The response leaves out the U with which the crystal was relaxed.", "The model leaves out anisotropy, which can hold a collinear order against a small gain.", "The Curie–Weiss temperature is much rougher than an ordering temperature, and can have the wrong sign where couplings compete.", "A coupling's neighbours are the number of such pairs that an atom of its first site has, on average.", "An element's sites are numbered as they come in the structure.", "The values leave out spin–orbit coupling.", "The remaining notes are on the crystal's structure and ground state.", "The magnetic orders were compared without spin–orbit coupling, which is strong on Ir, and can change which is lowest.", "r²SCAN+U can choose the wrong magnetic order, or give one to a crystal that really has none."], "caution": "Some of these results are doubtful; see the notes after them.", "values": {"neel_temperature_K": null, "mean_field_temperature_K": null, "curie_weiss_temperature_K": -950, "model_keeps_the_order": false, "magnon_bandwidth_meV": null, "mean_spins_with_what_they_induce_μB": {"Fe": 4.64, "Ir": 3.08}, "chief_couplings": [{"pair": "Fe–Fe", "distance_Å": 3.81, "neighbours": 3, "spins": "opposed", "J_meV": -80.4}, {"pair": "Fe–Fe", "distance_Å": 8.03, "neighbours": 3, "spins": "parallel", "J_meV": -4.9}, {"pair": "Fe–Ir", "distance_Å": 4.01, "neighbours": 3, "spins": "parallel", "J_meV": -0.28}, {"pair": "Fe–Ir", "distance_Å": 5.49, "neighbours": 3, "spins": "opposed", "J_meV": -6.9}, {"pair": "Ir–Ir", "distance_Å": 5.57, "neighbours": 6, "spins": "parallel", "J_meV": -15.3}]}, "structure": {"cell": {"a": 5.574, "c": 6.841}, "sites": [["Sr", "1a", 0, 0, 0], ["Sr", "2d", "1/3", "2/3", 0.3279], ["Fe", "2d", "1/3", "2/3", 0.8506], ["Ir", "1b", 0, 0, 0.5], ["O", "3e", 0.5, 0, 0], ["O", "6i", 0.1634, 0.8366, 0.6612]], "relaxed_in": "r²SCAN+U (U = 2.5 eV on Fe)", "starting_structure": "a calculated one from the Alexandria database"}, "ground_state": {"method": "r²SCAN+U", "program": "dft", "energy_above_hull_meV_per_atom": 0, "magnetic_order": "antiferromagnetic"}, "notes_on_the_results": {"notes": ["In this calculation it is an insulator, with a gap of 0.48 eV. That is judged on a k-mesh, between whose points so narrow a gap may close. The moment on O2 (0.28 μB) counts as induced, and not as a spin. Induced moments are by Hirshfeld's partitioning.", "All of one atom's couplings add up to: Fe +242, Ir −51.6 meV. In such a sum each counts as positive where it favours this order. The model fades them out between 7 and 14 Å, and each sum is of the faded ones, though the chief couplings are given whole. In the model, parallel spins lie 184 meV per spin above this order, with the structure held.", "Cooled in UppASD, the model ends in a spiral or canted state, 19 meV per spin below this order. That gain is 21.1% of the cooled state's energy. In that state the Fe–Ir pairs at 5.49 Å that are opposed in this order have a mean cosine of 0.00, and the Ir–Ir pairs at 5.57 Å that are parallel in this order have a mean cosine of −0.50.", "In a classical Monte Carlo (UppASD) the cooled state orders at 531 K, against 974 K in mean field. Since that state isn't the collinear order that was calculated, neither of its temperatures is given as a value. Couplings from small turns may not hold so far from the calculated order, so they suggest only that turning some spins would lower it.", "The response is on a k-mesh of 72 points, with a smearing of 0.05 eV.", "With the same couplings, quantum spins that all had one S would have mean-field and Curie–Weiss temperatures (S + 1)/S times as large as these classical ones. But the model's moments differ in size, and if the real spins do too, no such factor holds.", "For Cr, Mn, Fe and Ni, r²SCAN's couplings are usually too strong (judging by Alaei et al., arXiv:2504.15764). Classical spins order too low, which partly hides that in the temperature.", "The remaining notes are on the crystal's structure and ground state.", "The crystal has moments on Ir, which has no U, and in our tests on such compounds the gap in r²SCAN+U was typically a third of HSE06's."]}, "run_times": {"this_property": ["r²SCAN single point (30 atoms, 50 k-points, spin-polarised, light settings): 8 s on 16 vCPUs (AMD EPYC).", "r²SCAN single point with exchange couplings (30 atoms, 72 k-points, spin-polarised): 10 min on 16 vCPUs (Intel Xeon).", "UppASD, classical Heisenberg Monte Carlo temperature scan with the model's ground state (6 spins and 534 couplings per cell, supercells of some thousands of spins): 4.5 min on 2 vCPUs (AMD EPYC).", "Together these used 3.0 vCPU-hours."]}}